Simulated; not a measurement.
{"formula": "NdPt", "space_group": "Cmcm", "property": "orbital make-up of the electronic states", "method": {"name": "r²SCAN, with Löwdin's projections of the states", "program": "our DFT code", "known_error": "In our tests on 61 crystals, our DFT code and VASP agreed within 0.05 eV on a centre and 1 point on a share nine times in ten, but another choice of orbitals often changes a share by 10 to 60% of itself, and typically moves a centre by 0.1 eV, or by 0.3 for an early metal's d and 0.7 for a metal's p."}, "notes": ["Our DFT code projects the states on free atoms' orbitals, made orthogonal by Löwdin's method, and our own script averages over energy, so counts and shares are approximate.", "A shell's centre is the mean energy of the middle 80% of its filled states, over all its element's atoms, and its marks are the means around their 10% and 90% points. Its count includes its share of the bonds, so a formally empty shell has one too.", "Energies are from the Fermi level, and states are counted down to −12 eV, or −17 for Nd 5d. A shell may have gaps between its marks, so its centre is a mean and needn't be a level. Weight in a distant band can pull a mark far out, and the centre too.", "Densities of states are of both spins, and are converged to about 5%, except beside narrow peaks and in dips. Those at the Fermi level are averaged over about 0.1 eV, so beside a steep edge they take in its tail.", "The rest of the states lies in shells that aren't named, such as most elements' outer s, or in no orbital, as between the atoms. Most metals' empty p shells aren't projected on, so their neighbours' counts and shares take in part of that weight.", "The d shell of Nd is wide enough to take in part of the neighbours' states, so its weight in the filled states and at the Fermi level can be too high.", "These states are calculated without spin–orbit coupling, which would split Pt 5d.", "The remaining notes are on the crystal's structure and ground state.", "A real form can lie above another if it is made at high pressure or temperature. DFT can also misrank two forms, as r²SCAN puts rutile above anatase, and hcp Co above bcc.", "Nd is calculated as trivalent, with its 4f electrons held in the core, so their moment and levels are left out. Its PAW file is pslibrary's, regenerated with an added f projector that was set by agreement with VASP.", "The ground state's values with spin–orbit coupling are our DFT code's without it, plus the changes that VASP finds in r²SCAN, since our DFT code can't add it with our PAW files that hold 4f electrons in the core."], "caution": "The crystal's structure or ground state is in some doubt; see the notes after the results.", "values": {"filled_shells": {"Nd 5d": {"electrons_per_atom": 2.1, "centre_eV": -2.69, "lower_mark_eV": -4.8, "upper_mark_eV": -0.3}, "Pt 5d": {"electrons_per_atom": 9.0, "centre_eV": -3.31, "lower_mark_eV": -4.4, "upper_mark_eV": -2.3}}, "states_at_the_fermi_level_per_eV_per_atom": 0.64, "mean_states_per_eV_per_atom_in_ranges_from_the_fermi_level": {"−1.5 to 0 eV": 0.33, "−0.3 to 0 eV": 0.64, "0 to 0.3 eV": 0.7, "0 to 1.5 eV": 0.72}, "shares_at_the_fermi_level_percent": {"Nd 5d": 63, "Pt 5d": 10, "the rest": 26}, "states_at_the_fermi_level_per_eV_per_atom_of_its_element": {"Nd 5d": 0.8, "Pt 5d": 0.13}}, "structure": {"cell": {"a": 3.915, "b": 10.852, "c": 4.538}, "sites": [["Nd", "4c", 0, 0.1372, 0.25], ["Pt", "4c", 0, 0.4124, 0.25]], "relaxed_in": "r²SCAN", "starting_structure": "a measured one from the Crystallography Open Database"}, "ground_state": {"method": "r²SCAN", "program": "our DFT code", "energy_above_hull_meV_per_atom": 6, "magnetic_order_without_4f_moments": "none"}, "notes_on_the_results": {"notes": ["Within 1.5 eV of the Fermi level the density of states, per eV and atom and averaged over about 0.1 eV, is highest (0.98) at the upper end of that range. Within 1.5 eV of the Fermi level it is lowest (0.035) at the lower end of that range.", "The remaining notes are on the crystal's structure and ground state.", "The crystal lies 6 meV per atom above another structure of this formula, one from the Materials Project in space group Pnma."]}, "run_times": {"this_property": ["Our DFT code, r²SCAN single point with density of states (4 atoms, 800 k-points, 4,860-point k-mesh for the density of states): 12 s on 16 vCPUs (AMD EPYC)."]}}